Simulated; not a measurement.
{"formula": "Pb5ZrTi4O15", "space_group": "Cmm2", "property": "quasiparticle band gap", "method": {"name": "G₀W₀ from r²SCAN with the DFT code's correction for the incomplete basis, without phonons or spin–orbit coupling, but for the values that name the coupling", "program": "The DFT code, with the basis correction from", "known_error": "In our tests on 28 compounds of Ti, V or Cr, G₀W₀ from r²SCAN with the basis correction and the self-energy's diagonal alone missed 9 measured band gaps by 0.3 eV on average (by 6% in the median) and by 0.9 at worst, and was too wide in 7 and too narrow in 2. It lay from 0.27 eV below to 2.61 eV above the 19 measured optical gaps, which excitons can lower, and differed from them by 32% in the median. Spin–orbit coupling was included in 24 of those tests."}, "notes": ["Whether the gap is direct is left open, since the calculated cell is nearly 5 copies of a smaller one, whose bands it folds together.", "For the gap with spin–orbit coupling, each band edge is moved as the coupling moves it in r²SCAN.", "Excitons absorb light below this gap: by some tens of meV in a covalent semiconductor, by up to several tenths of an eV in an oxide, and by 1 to 4 eV where molecular ions or separate groups, such as NO₂⁻ or VO₄³⁻, hold them."], "structure": {"cell": {"a": 5.526, "b": 27.645, "c": 4.381}, "sites": [["Pb", "2a", 0, 0, 0], ["Pb", "4e", 0, 0.2004, -0.0056], ["Pb", "4e", 0, 0.3974, 0.9962], ["Zr", "2b", 0, 0.5, 0.4433], ["Ti", "4e", 0, 0.1025, 0.4478], ["Ti", "4e", 0, 0.2991, 0.4461], ["O", "2b", 0, 0.5, 0.8924], ["O", "4c", 0.25, 0.25, 0.3507], ["O", "4e", 0, 0.103, 0.8459], ["O", "4e", 0, 0.2997, 0.8443], ["O", "8f", 0.2403, 0.0529, 0.3517], ["O", "8f", 0.2484, 0.3485, 0.3477]], "relaxed_in": "r²SCAN", "starting_structure": "a calculated one from the Materials Project"}, "values": {"band_gap_eV": 3.51, "gap_type": null, "least_direct_gap_eV": null, "numerical_error_eV": 0.26, "quasiparticle_weight_at_valence_top": 0.77, "quasiparticle_weight_at_conduction_bottom": null, "gap_between_the_same_states_in_r²SCAN_eV": null, "gap_between_the_same_states_with_bare_exchange_eV": null, "band_gap_with_spin_orbit_eV": 3.49}, "ground_state": {"method": "r²SCAN", "program": "dft", "energy_above_hull_meV_per_atom": 10, "band_gap_eV": 2.3, "band_gap_with_spin_orbit_eV": 2.27, "magnetic_order": "none"}, "notes_on_the_results": {"notes": ["On 25 k-points, with the screening and the empty bands cut off at 100 eV, G₀W₀'s gap is an unconverged 3.51 eV at the final edges' k-points. Extrapolating the mesh, from 12 and 25 points, changes that by 0.00 eV. The DFT code's own correction for the incomplete basis, taken from two further runs on that finer mesh, one without it and one with it and with the program's own choice of bands and screening cutoff, changes it by +0.01 eV. An edge lies between the mesh's points, where the correction is interpolated. The numerical error is about ±0.26 eV, mostly from the basis. The basis's share of that error isn't measured for this crystal, but is taken as 40% of the correction, and at least 0.25 eV.", "The correction brings another state to the conduction bottom, at a k-point that only the coarser mesh has, so its change is estimated from like states. Its weight Z and the gaps between the same states aren't given.", "The compact d levels of Ti converge very slowly with the basis in GW, so where they form a band edge, the gap rests on the DFT code's correction for that basis, and may be off by a few tenths of an eV. Its accuracy isn't established for Ti, where the error may be larger.", "As is usual, this G₀W₀ takes only the self-energy's diagonal, and linearises the quasiparticle equation. The weights Z are from the runs without the basis correction.", "The DFT code gives the quasiparticle levels and their correction for the basis, and our own scripts extrapolate them in k-points and interpolate them onto a denser mesh of k-points."]}, "run_times": {"this_property": ["G₀W₀@r²SCAN quasiparticle energies with their ground state, 2 runs (25 atoms, 870 bands, 100 eV screening cutoff): 42 s (12 k-points) and 89 s (25 k-points) on 16 vCPUs (AMD EPYC).", "r²SCAN single point with band energies, 2 runs (25 atoms, 30 k-points): 14 s (bands at 2 k-points) and 34 s (bands at 12 k-points) on 4 vCPUs.", "G₀W₀@r²SCAN quasiparticle energies without the basis correction, with their ground state (25 atoms, 25 k-points, 870 bands, 100 eV screening cutoff): 4.2 min on 4 vCPUs (Intel Xeon).", "G₀W₀@r²SCAN quasiparticle energies with the basis correction, with their ground state (25 atoms, 25 k-points, 596 bands, 100 eV screening cutoff): 3.7 min on 4 vCPUs (Intel Xeon).", "r²SCAN+SOC single point with band energies (25 atoms, 30 k-points, with a search for the band edges over many further k-points): 52 s on 16 vCPUs (AMD EPYC).", "Together these used 84 vCPU-minutes."]}}